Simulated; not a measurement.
{"material": "amorphous La₀.₈Ta₀.₂O₁.₇ on InGaAs₂", "family": "amorphous insulators on silicon, germanium and other cubic channels", "design": {"channel": "InGaAs2", "host": "La", "guest": "Ta", "share": 0.2, "nitrogen": 0}, "what": "one cell of amorphous La₀.₈Ta₀.₂O₁.₇", "formula": "La27Ta7O58", "method": "Quenched from the melt with the learned potential PET-MAD, which also gave the vibrations, and relaxed with its cell in r²SCAN (our DFT code). The gap with vibrations is from one snapshot, so its difference from the gap at rest is noisy. A gap is at Γ. It passes over one filled level for every 20 anions, and up to as many empty ones that are spread over fewer than ten atoms. The optical permittivity is from r²SCAN in VASP.", "check_against_measurements": {"summary": "This method failed its check, against internal photoemission from one group on 12 channels and photoemission from seven groups on silicon. Between channels, a change in the insulator's conduction edge over the channel's valence edge was 0.68 eV off (root mean square), where 0.5 was allowed and predicting no change gives 0.70. A change of insulator was 0.69 eV off for electrons, against 0.64, and 0.87 for holes, against 0.92. Without silica, both were about twice as far off as predicting no change. Against internal photoemission, the conduction edges of insulators other than silica lay 0.5 eV too low on silicon, on average, and 0.5 eV too high on germanium. Barriers for holes were 0.7 eV too high on average, and Al₂O₃'s and HfO₂'s on silicon 0.9 to 2.3 eV too high. Nine of the alloy channels weren't compared, SiGe among them. The channel's gap, which the barrier for electrons subtracts, is unchecked, as are the density, the permittivity and the bonds.", "properties": {}}, "caveats": ["By our own rule, a cell is partly crystallised if its cations' strongest Bragg peak is over half a perfect crystal's. Glassy ones have 0.15 to 0.4 of it, and some lie between.", "The hybrid's gaps of these glasses can miss those of real films by about 2 eV either way. Silica's is 9.9 eV against a measured 8.9 (Afanas'ev and Stesmans, 2000)."], "quench_ps": 14.1, "partly_crystallised": false, "density_g_cm3": 6.485, "optical_permittivity_zz": 4.101, "gap_ev": {"r2scan": 4.062, "hse06": 5.113, "dielectric_dependent_pbe0": 5.805, "dielectric_dependent_pbe0_with_vibrations": 5.492}, "cations": {"La": {"anions_around": 6.963, "median_bond_angstrom": 2.497}, "Ta": {"anions_around": 5.143, "median_bond_angstrom": 1.942}}, "largest_force_left_ev_angstrom": 0.029, "structure_from_learned_potential": {"lattice_angstrom": [[11.524, 0.0, 0.0], [0.0, 11.524, 0.0], [0.0, 0.0, 11.524]], "sites_fractional": [["La", 0.6105, 0.4223, 0.657], ["La", 0.2598, 0.8743, 0.9625], ["O", 0.6619, 0.2591, 0.547], ["O", 0.8442, 0.5056, 0.3702], ["La", 0.8023, 0.2929, 0.4076], ["O", 0.7016, 0.9931, 0.5589], ["Ta", 0.7869, 0.1329, 0.1662], ["O", 0.8388, 0.9708, 0.1789], ["La", 0.057, 0.6125, 0.9487], ["Ta", 0.2498, 0.3737, 0.3852], ["O", 0.8198, 0.7787, 0.7321], ["O", 0.972, 0.4497, 0.0471], ["La", 0.535, 0.9253, 0.9845], ["O", 0.9843, 0.5971, 0.7456], ["O", 0.4024, 0.0875, 0.9725], ["O", 0.653, 0.5936, 0.2185], ["O", 0.0012, 0.9459, 0.3807], ["La", 0.6284, 0.8485, 0.6799], ["O", 0.1545, 0.7464, 0.0844], ["O", 0.1858, 0.9721, 0.8052], ["Ta", 0.1112, 0.8274, 0.4373], ["O", 0.0365, 0.7176, 0.3111], ["O", 0.3871, 0.3227, 0.0771], ["O", 0.7197, 0.1197, 0.3241], ["O", 0.7156, 0.7312, 0.4439], ["O", 0.8136, 0.5618, 0.9033], ["O", 0.3933, 0.3732, 0.8562], ["O", 0.1651, 0.4117, 0.5238], ["O", 0.4201, 0.5072, 0.6508], ["O", 0.9343, 0.0148, 0.7828], ["La", 0.3941, 0.6662, 0.7934], ["La", 0.8115, 0.3549, 0.9712], ["Ta", 0.8153, 0.6162, 0.7497], ["La", 0.7761, 0.1386, 0.6994], ["La", 0.0287, 0.316, 0.1789], ["La", 0.8307, 0.936, 0.9441], ["O", 0.3593, 0.0008, 0.4348], ["O", 0.4139, 0.7311, 0.3145], ["O", 0.3546, 0.4797, 0.3115], ["Ta", 0.2668, 0.3845, 0.9675], ["O", 0.1407, 0.2029, 0.6726], ["La", 0.4058, 0.6228, 0.4886], ["La", 0.7681, 0.9266, 0.3817], ["O", 0.4277, 0.1468, 0.6534], ["O", 0.2388, 0.5233, 0.0406], ["O", 0.173, 0.2623, 0.031], ["O", 0.1503, 0.0135, 0.0636], ["O", 0.6742, 0.2941, 0.8011], ["O", 0.1512, 0.9322, 0.56], ["La", 0.314, 0.1372, 0.1471], ["La", 0.3123, 0.3131, 0.671], ["O", 0.1227, 0.468, 0.3027], ["O", 0.7812, 0.3023, 0.1887], ["O", 0.6142, 0.4081, 0.0296], ["O", 0.8076, 0.4976, 0.6319], ["O", 0.1648, 0.4019, 0.8348], ["O", 0.9126, 0.1648, 0.0554], ["O", 0.9527, 0.1903, 0.3195], ["O", 0.9207, 0.2647, 0.819], ["La", 0.0369, 0.8905, 0.1715], ["O", 0.2177, 0.8648, 0.3061], ["O", 0.6711, 0.9915, 0.8217], ["La", 0.5209, 0.1365, 0.4516], ["La", 0.3338, 0.9718, 0.6588], ["Ta", 0.4058, 0.8939, 0.3152], ["O", 0.4411, 0.7775, 0.6042], ["O", 0.639, 0.6245, 0.7567], ["O", 0.2079, 0.6799, 0.4581], ["O", 0.2062, 0.7213, 0.8265], ["O", 0.372, 0.3088, 0.4737], ["La", 0.0778, 0.1306, 0.8742], ["O", 0.5608, 0.9319, 0.3446], ["La", 0.0215, 0.5727, 0.4568], ["O", 0.3956, 0.9396, 0.1594], ["La", 0.0103, 0.3722, 0.6903], ["O", 0.5967, 0.4977, 0.44], ["O", 0.1946, 0.2372, 0.3146], ["O", 0.4377, 0.8761, 0.8121], ["O", 0.9205, 0.2321, 0.5602], ["La", 0.231, 0.6434, 0.2302], ["La", 0.5289, 0.2376, 0.9306], ["Ta", 0.7066, 0.5902, 0.3684], ["La", 0.6336, 0.6231, 0.0085], ["O", 0.6963, 0.8075, 0.0082], ["La", 0.5266, 0.3868, 0.2119], ["O", 0.6709, 0.1116, 0.0557], ["O", 0.0003, 0.7531, 0.5402], ["O", 0.4772, 0.2104, 0.2672], ["O", 0.4596, 0.713, 0.9798], ["La", 0.0709, 0.1257, 0.4736], ["O", 0.9825, 0.81, 0.9389], ["La", 0.038, 0.8348, 0.733]]}, "structure_after_r2scan": {"lattice_angstrom": [[11.532, 0.264, 0.12], [0.264, 11.376, -0.408], [0.12, -0.408, 11.626]], "sites_fractional": [["La", 0.6155, 0.4227, 0.6599], ["La", 0.2555, 0.8678, 0.9695], ["O", 0.6623, 0.255, 0.5461], ["O", 0.863, 0.4898, 0.3524], ["La", 0.8042, 0.2912, 0.4147], ["O", 0.7, 0.9875, 0.5553], ["Ta", 0.7888, 0.1375, 0.171], ["O", 0.8377, 0.9671, 0.1723], ["La", 0.0534, 0.6124, 0.9532], ["Ta", 0.2523, 0.3713, 0.387], ["O", 0.8171, 0.7801, 0.7424], ["O", 0.962, 0.4532, 0.0516], ["La", 0.5298, 0.9255, 0.9966], ["O", 0.9861, 0.5953, 0.7482], ["O", 0.3968, 0.0802, 0.9669], ["O", 0.6578, 0.5851, 0.209], ["O", 0.9932, 0.9535, 0.3977], ["La", 0.6277, 0.8551, 0.6832], ["O", 0.1508, 0.7518, 0.0929], ["O", 0.1864, 0.9698, 0.8136], ["Ta", 0.1059, 0.8281, 0.4441], ["O", 0.037, 0.7212, 0.3161], ["O", 0.3904, 0.3167, 0.0666], ["O", 0.7151, 0.12, 0.3273], ["O", 0.73, 0.7227, 0.4294], ["O", 0.8105, 0.5573, 0.8996], ["O", 0.3952, 0.3819, 0.8547], ["O", 0.159, 0.4168, 0.524], ["O", 0.4249, 0.5094, 0.6409], ["O", 0.9339, 0.012, 0.789], ["La", 0.4026, 0.6704, 0.7869], ["La", 0.8045, 0.3512, 0.9717], ["Ta", 0.815, 0.6157, 0.7532], ["La", 0.7872, 0.1319, 0.6928], ["La", 0.0235, 0.3318, 0.1821], ["La", 0.8225, 0.9386, 0.943], ["O", 0.3598, 0.0096, 0.4471], ["O", 0.4111, 0.7317, 0.3104], ["O", 0.3597, 0.4719, 0.3194], ["Ta", 0.27, 0.3835, 0.9698], ["O", 0.1575, 0.1942, 0.6608], ["La", 0.417, 0.6239, 0.4792], ["La", 0.7666, 0.9213, 0.3751], ["O", 0.4343, 0.1613, 0.6959], ["O", 0.2328, 0.5257, 0.0472], ["O", 0.1718, 0.2687, 0.033], ["O", 0.1452, 0.0213, 0.0699], ["O", 0.6811, 0.2908, 0.7935], ["O", 0.1556, 0.9334, 0.5675], ["La", 0.3122, 0.1447, 0.1432], ["La", 0.3117, 0.3276, 0.6747], ["O", 0.129, 0.4698, 0.3049], ["O", 0.7465, 0.3079, 0.1976], ["O", 0.6096, 0.4098, 0.0142], ["O", 0.8167, 0.4921, 0.6289], ["O", 0.1638, 0.3959, 0.8402], ["O", 0.9026, 0.1677, 0.0455], ["O", 0.9332, 0.1856, 0.281], ["O", 0.925, 0.2654, 0.8147], ["La", 0.0382, 0.9087, 0.1829], ["O", 0.2148, 0.8754, 0.3193], ["O", 0.6647, 0.0133, 0.8193], ["La", 0.5236, 0.1374, 0.4416], ["La", 0.3328, 0.9864, 0.6745], ["Ta", 0.3987, 0.8973, 0.3175], ["O", 0.4472, 0.7799, 0.6011], ["O", 0.6387, 0.6253, 0.7554], ["O", 0.2102, 0.6819, 0.4572], ["O", 0.2071, 0.7127, 0.8301], ["O", 0.3638, 0.2957, 0.4784], ["La", 0.0711, 0.1328, 0.8875], ["O", 0.5566, 0.9304, 0.3364], ["La", 0.0193, 0.5746, 0.46], ["O", 0.3853, 0.941, 0.1648], ["La", 0.0115, 0.3711, 0.6926], ["O", 0.616, 0.4901, 0.4307], ["O", 0.1892, 0.2357, 0.3144], ["O", 0.4465, 0.876, 0.8122], ["O", 0.9331, 0.2271, 0.5522], ["La", 0.2291, 0.6432, 0.2341], ["La", 0.5251, 0.2133, 0.8931], ["Ta", 0.7201, 0.5774, 0.3523], ["La", 0.6257, 0.6209, 0.0082], ["O", 0.6916, 0.8041, 0.9921], ["La", 0.5383, 0.3723, 0.1974], ["O", 0.6696, 0.1081, 0.0623], ["O", 0.9976, 0.7598, 0.5473], ["O", 0.4669, 0.2076, 0.2663], ["O", 0.4518, 0.72, 0.9819], ["La", 0.0979, 0.1216, 0.4788], ["O", 0.9843, 0.8131, 0.9421], ["La", 0.0431, 0.8285, 0.7402]]}, "run_times": ["r²SCAN and HSE06 on the channel's crystal in our DFT code (8 atoms): 279 s on 16 vCPUs (AMD EPYC).", "melt, quench and vibrations of the glass with PET-MAD, 6 runs (92 atoms): 777 to 932 s each on 4 vCPUs (Intel Xeon).", "r²SCAN relaxation of the glass in our DFT code, 6 runs (92 atoms): 192 to 1,017 s each on 16 vCPUs (AMD EPYC, Intel Xeon).", "levels of the glass in our DFT code, once with HSE06 and twice with dielectric-dependent PBE0, 6 runs (92 atoms): 218 to 322 s each on 16 vCPUs (AMD EPYC).", "melt and quench of the insulator on the channel with PET-MAD, 10 runs (224 atoms): 436 to 1,439 s each on 16 vCPUs (AMD EPYC, Intel Xeon).", "r²SCAN relaxation of the stack in our DFT code, 10 runs (224 atoms): 288 to 660 s each on 16 vCPUs (AMD EPYC, Intel Xeon)."]}